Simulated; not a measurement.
{"formula": "FeS2", "space_group": "Pa-3", "property": "each d shell's own U and V, and the gap and moments with them", "method": {"name": "linear response for U and V in r²SCAN, starting from the crystal as relaxed in r²SCAN", "program": "dft", "settings": {"element": "Fe"}, "run_in": "r²SCAN+U+V", "as_run": ["The DFT code calculated U and V by linear response in r²SCAN, without spin and with no atom moved, and repeated that until they were self-consistent."], "by_quantity": ["band gap: r²SCAN with its own U and V"], "in_general": "U, the repulsion within a d shell, and V, that with the ligands' p shells, come from their occupations' response to shifted levels, self-consistently in r²SCAN, on the ground state's structure and magnetic order. A U belongs to its functional and orbitals, here the 2+ ions'. Gaps missed measured ones by 0.4 eV on average in chlorides, bromides and chalcogenides, and 1 in oxides. MnF₂'s is over 3 eV too narrow. The DFT code calculates the states, their responses and each U and V. Our own scripts take means, gaps and orbitals' shares from its outputs, and the middle of any V that it gives only as a range.", "caveats": ["U and V are calculated, but the orbitals on which they act were chosen here partly for giving gaps nearer to some measured ones, perhaps including this crystal's."]}, "notes": ["The DFT code calculated U and V by linear response in r²SCAN, without spin and with no atom moved, and repeated that until they were self-consistent."], "structure": {"cell": {"a": 5.403}, "sites": [["Fe", "4a", 0, 0, 0], ["S", "8c", 0.385, 0.385, 0.385]], "relaxed_in": "r²SCAN", "starting_structure": "a measured one from the Crystallography Open Database"}, "values": {"mean_U_by_linear_response_in_r²SCAN_in_eV": 7.51, "mean_V_to_the_ligands_by_linear_response_in_r²SCAN_in_eV": 0.51, "band_gap_by_r²SCAN+U+V_in_eV": 2.09, "band_gap_by_r²SCAN+U_with_its_own_U_and_no_V_in_eV": 2.11, "largest_moment_of_an_atom_by_r²SCAN+U+V_in_μB": 0}, "notes_on_the_results": {"notes": ["U: Fe 7.51 eV. V: Fe–S 0.51 eV at 2.26 Å.", "Raising the d levels of one Fe atom drives electrons out of its shell at 0.234 per eV with the potential held, and at 0.0882 once the other electrons have responded. U is roughly the difference of those two rates' reciprocals.", "Occupations of the natural d orbitals, out of 1: Fe, 6.68 electrons, 0.96 × 3, 0.23 × 2 of each spin.", "Band gap: U and V give 2.09 eV, the same U alone gives 2.11 eV, and plain r²SCAN gives 0.91 eV.", "Within 0.3 eV of the k-mesh's band edges, the valence band is 90% S p and 5% Fe d, and the conduction band 87% S p. Here d is counted on the 2+ ions' orbitals."]}, "run_times": {"this_calculation": ["r²SCAN+U+V self-consistent Hubbard parameters by DFPT with ground states and bands (12 atoms, 3×3×3 k-mesh, 4-point q-mesh): 2.6 min on 4 vCPUs (Intel Xeon)."]}}